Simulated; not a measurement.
{"formula": "LiCeCuCl6", "space_group": "P-1", "property": "band gap", "method": {"name": "HSE06, without phonons or spin–orbit coupling", "program": "dft", "known_error": "In our tests on 44 magnetic insulators of 3d metals, HSE06 missed the measured gap, mostly an edge of absorption, by 0.7 eV on average, and was usually too wide."}, "notes": ["HSE06's band edges were sought on its k-mesh, at points where the ground state's bands lie at or near their edges, and where its own levels pointed to a narrower gap. So a place that symmetry doesn't fix is usually taken from those bands, and is only rough.", "Coordinates of k are in the reciprocal axes of the conventional cell.", "The remaining notes are on the crystal's structure and ground state.", "r²SCAN leaves the 4f electron of trivalent Ce at the Fermi level, which can make an insulator a metal. A partly filled 4f shell has several states in r²SCAN, and a calculation can end in one that is up to 0.1 eV per atom above the lowest. r²SCAN binds monovalent Cu in halides too weakly against divalent Cu and the metal, by 0.3 to 0.5 eV for each Cu atom in our tests against measurement. So it makes the real CuCl, CuBr and CuI unstable, and halides with less Cu too stable.", "Without a U, r²SCAN can turn an insulating oxide or halide with moments into a metal.", "r²SCAN can give a metal moments that are too large, or that the real one lacks, and can choose the wrong order."], "values": {"band_gap_eV": 1.41, "gap_type": "direct", "valence_top_at": "near k = (0.25, 0.33, 0.42)", "conduction_bottom_at": "near k = (0.25, 0.33, 0.42)", "least_direct_gap_eV": 1.41, "sizes_of_the_largest_moments_within_atomic_spheres_μB": {"Ce": 0.97, "Cu": 0.68}}, "structure": {"cell": {"a": 6.443, "b": 6.453, "c": 11.887, "alpha": 91.02, "beta": 91.09, "gamma": 117.11}, "sites": [["Li", "1a", 0, 0, 0], ["Li", "1b", 0, 0, 0.5], ["Ce", "2i", 0.3188, 0.6786, 0.2493], ["Cu", "2i", 0.3411, 0.6672, 0.7481], ["Cl", "2i", 0.0122, 0.3173, 0.8872], ["Cl", "2i", 0.0335, 0.6624, 0.6354], ["Cl", "2i", 0.3186, 0.0123, 0.3862], ["Cl", "2i", 0.3353, 0.3621, 0.6307], ["Cl", "2i", 0.3361, 0.9668, 0.863], ["Cl", "2i", 0.3622, 0.3339, 0.1308]], "relaxed_in": "r²SCAN", "starting_structure": "a calculated one from the Alexandria database"}, "ground_state": {"method": "r²SCAN", "program": "dft", "energy_above_hull_meV_per_atom": 77, "band_gap_eV": 0.0, "magnetic_order": "ferrimagnetic", "kind_of_order_is_decided_in_this_method": false}, "notes_on_the_results": {"notes": ["Both edges belong to the spin of the positive moments.", "The valence bands are as high at the zone-boundary point k = (0.5, −0.5, 0), to within 0.01 eV.", "The structure was relaxed as a metal's, since r²SCAN leaves it no gap.", "The remaining notes are on the crystal's structure and ground state.", "The crystal's structure is within 0.1 Å of space group C2/c.", "The crystal's relaxation began in space group P-31c with 18 atoms in the primitive cell, and didn't keep that symmetry.", "The ground state's Fermi level lies less than 0.1 eV above a gap of about 0.9 eV, with 2 electrons between them for every 18 atoms, and about 0.1 eV below a gap of about 0.8 eV, with 2 holes between them for every 18 atoms."]}, "run_times": {"this_property": ["HSE06 single point with band energies, with its SCF unconverged, 2 runs (18 atoms, 32 k-points, spin-polarised): 2.2 min (bands at 14 k-points) and 2.7 min (bands at 8 k-points) on 32 vCPUs (Intel Xeon).", "HSE06 single point with band energies, 2 runs (18 atoms, 32 k-points, spin-polarised): 55 min (bands at 14 k-points) and 69 min (bands at 8 k-points) on 32 vCPUs (Intel Xeon).", "Together these used 69 vCPU-hours."]}}